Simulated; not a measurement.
{"formula": "La4N2Te2Se", "space_group": "C2/m", "property": "dielectric response", "method": {"name": "r²SCAN perturbation theory for the field, and r²SCAN+rVV10 finite displacements for the vibrations, at 0 K", "program": "dft", "known_error": "In our tests against measurements, in r²SCAN, electronic permittivities of main-group and closed-shell compounds were typically 4% too high (65 crystals), and static ones from 20 to 40 were 16% off (20, mostly measured at room temperature)."}, "notes": ["In our tests on crystals that have gaps under 1.5 eV and no Pb or Bi, the electronic permittivity was up to 40% off.", "The indices and the reflectance, at normal incidence, hold well below the gap and above the vibrations, and the polarisability is by Clausius and Mossotti's relation. A single permittivity is a mean over directions, and the single index and the reflectance follow from the mean electronic permittivity. The principal indices are listed lowest first, and the birefringence is their spread.", "Tensors have x along a and y in the plane of a and b, and a Born tensor is that of the atom at its site's listed position, with a row for each direction of the field. An element's sites are numbered in the structure's order.", "The listed frequencies are harmonic, at Γ and transverse, with each degenerate set given once. Stability away from Γ wasn't calculated.", "The values leave out spin–orbit coupling.", "The remaining notes are on the crystal's structure and ground state.", "Without spin–orbit coupling, a narrow gap in r²SCAN+rVV10 of a compound of Sb, Te, Hg or Tl can be too wide as well as too narrow."], "caution": "Some of these results are doubtful; see the notes after them.", "values": {"static_permittivity": 20.2, "electronic_permittivity": 7.67, "ionic_permittivity": 12.6, "refractive_index": 2.77, "principal_refractive_indices": [2.706, 2.789, 2.814], "birefringence": 0.108, "reflectance_below_the_gap": 0.22, "electronic_polarisability_Å3_per_formula_unit": 40.4, "static_permittivity_tensor": [[20.3, 0, 2.3], [0, 22.5, 0], [2.3, 0, 17.8]], "electronic_permittivity_tensor": [[7.73, 0, 0.28], [0, 7.78, 0], [0.28, 0, 7.51]], "born_charges_e": [{"site": "La1", "mean": 4.08, "tensor": [[4.37, 0, 0.07], [0, 4.34, 0], [0.15, 0, 3.54]]}, {"site": "La2", "mean": 4.07, "tensor": [[4.09, 0, 0.59], [0, 3.69, 0], [0.55, 0, 4.42]]}, {"site": "N", "mean": -4.04, "tensor": [[-4.36, 0, -1.04], [0, -3.81, 0], [-1.01, 0, -3.96]]}, {"site": "Te", "mean": -2.7, "tensor": [[-2.65, 0, -0.02], [0, -2.82, 0], [-0.09, 0, -2.64]]}, {"site": "Se", "mean": -2.81, "tensor": [[-2.92, 0, 0.81], [0, -2.81, 0], [0.8, 0, -2.7]]}], "infrared_active_frequencies_cm-1": [69, 72, 90, 93, 104, 125, 156, 165, 182, 298, 411, 471], "permittivity_that_each_adds": [1.09, 2.17, 0.29, 1.56, 1.3, 0.89, 0.72, 0.86, 0.03, 1.73, 0.84, 1.05], "other_optical_frequencies_cm-1": [69, 82, 88, 89, 103, 108, 115, 155, 181, 347, 349, 547], "highest_polar_longitudinal_frequency_cm-1": 569}, "structure": {"cell": {"a": 16.084, "b": 4.196, "c": 7.754, "beta": 110.34}, "sites": [["La", "4i", 0.2117, 0, 0.155], ["La", "4i", 0.4591, 0, 0.2396], ["N", "4i", 0.3265, 0, 0.0234], ["Te", "4i", 0.1318, 0, 0.5354], ["Se", "2a", 0, 0, 0]], "relaxed_in": "r²SCAN+rVV10", "starting_structure": "a calculated one from the Alexandria database"}, "ground_state": {"method": "r²SCAN+rVV10", "program": "dft", "energy_above_hull_meV_per_atom": 5, "magnetic_order": "none"}, "notes_on_the_results": {"notes": ["The least direct gap is only 0.97 eV in r²SCAN+rVV10, whose gaps are usually too narrow, so the electronic permittivity and the figures that grow with it may be too large. In our tests r²SCAN's ε∞ was 7% above measurement in GaAs, but 29% in Cu₂O, whose band edge has d states.", "Of the 12.6 that the ions add to the mean permittivity, 2.17 comes from the vibration at 72 cm⁻¹ (kinetic energy 56% La and 43% Te), 1.73 from that at 298 cm⁻¹ (96% N) and 1.56 from that at 93 cm⁻¹ (53% La and 41% Te). The lowest vibration that adds 0.1 or more is at 69 cm⁻¹ (45% La and 44% Te), and adds 1.09. The polar vibrations' mean frequency, weighted by what each adds and taken over inverse squares, is 105 cm⁻¹.", "The lowest optical vibration's kinetic energy is 45% La and 44% Te, and the highest one's 97% N.", "The structure's symmetry forbids piezoelectricity."]}, "run_times": {"this_property": ["r²SCAN+rVV10 finite-difference Γ-point phonons with their ground state (9 atoms, 96 k-points): 2.1 min on 16 vCPUs (Intel Xeon).", "r²SCAN DFPT permittivity and Born charges with their ground state (9 atoms, 96 k-points, further k-points of its own for the field's response): 50 s on 16 vCPUs (AMD EPYC).", "Together these used 47 vCPU-minutes."]}}